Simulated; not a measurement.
{"formula": "GdGeSbO6", "space_group": "P312", "property": "Mössbauer parameters", "of": {"nucleus": "121Sb"}, "method": {"name": "r²SCAN", "program": "dft", "known_error": "In our tests its isomer shifts missed 16 measured ones by 0.5 mm/s on average, and its quadrupole couplings missed 83 measured ones of various elements, three of them Sb's, by 10% in the median."}, "notes": ["The parameters are for atoms at rest. Velocities are for the γ ray of 37.13 keV. The coupling is eQVzz, for the ground level's tabulated quadrupole moment Q of −543 mb (Stone, IAEA, INDC(NDS)-0833, 2021).", "The hyperfine field rests on the calculated magnetic order, leaves out its orbital and dipolar parts, and isn't given as a value. At Sb in Pd₂MnSb it was 15% too large (Phys. Rev. C 13, OSTI 7362589).", "The isomer shift is against InSb, from the density at the nucleus by a straight line that is fitted to the measured shifts of 16 sites. In our tests that line put InSb itself at +0.47 mm/s, and not at zero. How well it ranks similar crystals hasn't been tested.", "Spin–orbit coupling is left out, which can move the gradients at and beside Gd and Sb. In our tests it moved some heavy elements' by next to nothing, and Bi's in Bi₂Se₃ by over half.", "The gradients are those of the magnetic state, whose order, uneven filling of the orbitals or slight distortion can give a site a gradient or an asymmetry that the structure's symmetry forbids.", "The remaining notes are on the crystal's structure and ground state.", "The gap in r²SCAN is typically 20 to 30% too narrow, by our tests.", "r²SCAN can choose the wrong magnetic order, or give one to a crystal that really has none."], "caution": "The crystal's structure or ground state is in some doubt; see the notes after the results.", "structure": {"cell": {"a": 5.091, "c": 4.984}, "sites": [["Gd", "1a", 0, 0, 0], ["Ge", "1d", "1/3", "2/3", 0.5], ["Sb", "1f", "2/3", "1/3", 0.5], ["O", "6l", 0.0118, 0.3726, 0.2848]], "relaxed_in": "r²SCAN", "starting_structure": "a calculated one, made by putting other elements into a structure from the Materials Project or the Crystallography Open Database and relaxing it with the learned potential PET-OMat"}, "values": {"sites": {"Sb": {"isomer_shift_mm_per_s": 8.13, "quadrupole_coupling_mm_per_s": -1.91, "Vzz_1e21_V_per_m2": 4.36, "asymmetry": 0, "Vzz_axis": "along c", "contact_hyperfine_field_T": null}}}, "ground_state": {"method": "r²SCAN", "program": "dft", "energy_above_hull_meV_per_atom": 0, "magnetic_order": "ferromagnetic", "kind_of_order_is_decided_in_this_method": false}, "notes_on_the_results": {"notes": ["At Sb the calculation gives a contact hyperfine field of +2.1 T, counted as positive along the crystal's net spin moment.", "By Löwdin's projections, Sb's valence shell holds 0.97 s and 1.76 p electrons, of which the p orbital along the axis of Vzz holds 0.58 electrons, and the two across it 0.59 each on average. These counts move charge from anions to cations, so they compare only between sites with like neighbours, and to about 0.03 electron. In our tests an imbalance of under 0.2 electron followed the gradient poorly. In a few test crystals an s electron was worth about −19 mm/s of shift, and a p electron +1.", "The remaining notes are on the crystal's structure and ground state.", "The magnetic order is undecided, since the lowest states are too close to rank with confidence.", "The gap depends on the order: in r²SCAN and on the same k-points, another state, with opposed spins and no net moment, has a gap that is 0.07 eV wider."]}, "run_times": {"this_property": ["r²SCAN single point with electric field gradients (9 atoms, 8×8×8 k-mesh, spin-polarised): 72 s on 4 vCPUs (AMD EPYC).", "r²SCAN single point (9 atoms, 8×8×8 k-mesh, spin-polarised): 1.9 min on 4 vCPUs (Intel Xeon).", "Together these used 12 vCPU-minutes."]}}